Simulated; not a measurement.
{"formula": "RbTiO(PO4)", "space_group": "Pna2_1", "property": "point defect", "of": {"defect": "Rb vacancy", "site": ["Rb", "4a", 0.1064, 0.1912, 0]}, "method": {"name": "r²SCAN supercell at one k-point, searched from several starting structures in PBEsol, corrected for its size, and set against HSE06's band edges", "program": "VASP 6.6.1, with our DFT code for the band edges and the permittivity, and pydefect 0.10.1 for the correction"}, "notes": ["Only the nearest neighbours are listed, so longer bonds may be left out. In such a compound of Ti, HSE06's gap may be too wide as well as too narrow, and the levels' depths err with it. The edges' error also passes into the formation energies of charged states, and of those with a shallow or localised carrier.", "The remaining notes are on the crystal's structure and ground state.", "In a wide-gap oxide of Ti, V, Nb, Ta, Mo or W, the gap in r²SCAN is typically 0 to 15% below the measured edge of absorption, by our tests."], "caution": "Some of these results are doubtful; see the notes after them.", "structure": {"cell": {"a": 12.981, "b": 6.525, "c": 10.551}, "sites": [["Rb", "4a", 0.1064, 0.1912, 0], ["Rb", "4a", 0.1165, 0.7828, 0.2487], ["Ti", "4a", 0.1287, 0.4986, 0.5675], ["Ti", "4a", 0.2466, 0.7622, 0.817], ["P", "4a", 0.0004, 0.3351, 0.3123], ["P", "4a", 0.1799, 0.0029, 0.5602], ["O", "4a", 0.0138, 0.4804, 0.4244], ["O", "4a", 0.0139, 0.5388, 0.6894], ["O", "4a", 0.095, 0.8035, 0.8337], ["O", "4a", 0.0978, 0.203, 0.292], ["O", "4a", 0.1133, 0.1922, 0.5887], ["O", "4a", 0.1141, 0.8136, 0.5301], ["O", "4a", 0.2208, 0.4589, 0.4306], ["O", "4a", 0.2227, 0.5511, 0.6837], ["O", "4a", 0.249, 0.4596, 0.1742], ["O", "4a", 0.2488, 0.5438, 0.9449]], "relaxed_in": "r²SCAN", "starting_structure": "a measured one from the Crystallography Open Database"}, "values": {"host_band_gap_eV": 4.79, "stable_charges": [1, -1], "further_charges_may_be_stable": true, "transition_levels": [{"charges": "+1/-1", "above_valence_band_eV": 1.15, "below_conduction_band_eV": 3.64}], "formation_energy_with_fermi_level_at_valence_band_top_eV": {"+1": 0.55, "-1": 2.84}, "formation_energy_with_fermi_level_in_mid_gap_eV": 0.44, "growth_for_these_energies": {"favours_the_defect": "most", "chemical_potentials_from_elements_at_0_K_eV": {"Rb": -3.51}, "in_equilibrium_with": ["O₂ gas at 1000 K and 1 bar", "solid TiO₂ from the Materials Project", "solid RbTi₂(PO₄)₃ from the Materials Project"]}, "opposite_growth": {"chemical_potentials_from_elements_at_0_K_eV": {"Rb": -1.23}, "in_equilibrium_with": ["solid Rb₂Ti₆O₁₃ from the Materials Project", "solid Rb₃P₇ (structure by analogy)", "solid Rb₃PO₄ from the Materials Project"], "adds_to_formation_energy_eV": 2.27}}, "ground_state": {"method": "r²SCAN", "program": "our DFT code", "energy_above_hull_meV_per_atom": 0, "magnetic_order": "none"}, "notes_on_the_results": {"notes": ["Charges from +1 to −1 were calculated, in a supercell of 128 atoms whose images lie 12.4 Å apart. There, at one mean-value k-point, away from Γ, VASP relaxed eight defect structures with PBEsol, and then, with r²SCAN, the best at each charge that the defect held. A relaxation stops, often at its first step in the second functional, once it is predicted to gain under 4 meV more in the first or 8 meV in the second, and that gain is counted. One that runs out of steps may have up to 50 meV left. The size correction (after Kumagai and Oba) uses a static permittivity of 13 to 28 by axis. Of two sites it is on the one that is lowest at a charge of −1, by 0.07 eV in PBEsol. Its other charges were started only there, and on another site its levels may differ.", "Aligned by the mean electrostatic potential, HSE06's valence-band top lies 0.77 eV below r²SCAN's, and its conduction-band bottom 0.50 eV above r²SCAN's, whose gap is 3.52 eV with the supercell's settings. Unless it is said below, a deep level stays put while those edges move, so its depth changes by that edge's shift.", "The level (+1/−1) takes more than one electron at once, but there the charge 0 lies 0.01 eV higher with its hole self-trapped (and its self-interaction taken out), so near that a negative U isn't shown.", "At a charge of −1, one Rb atom nearby moves 1.4 Å, to lie between two empty sites, and then has 9 O at 2.78 to 3.32 Å. At a charge of +1, one Rb atom nearby moves 1.3 Å, to lie between two empty sites, and then has 9 O at 2.79 to 3.29 Å, and two O have formed a bond of 1.49 Å.", "The following capture's numbers are only for information, and aren't settled, since one of its two states is never stable. At a charge of 0 the defect can capture an electron from the conduction-band bottom, which frees 3.66 eV. The atoms then move, by 2.4 amu^½ Å in mass-weighted distance, and give 1.27 eV to phonons, so the emission peaks at 2.38 eV. Of that relaxation, 0.35 eV is the correction for the cell's size, mostly for the ions' polarisation beyond it. The motion and its forces are only those within the cell. By the forces that set off that motion, the phonons' mean energy is 78 meV, and so the Huang–Rhys factor is 16. That makes the band 0.74 eV wide at half its height in the cold, and 0.78 eV at 300 K. The two states' parabolas cross 1.1 eV up, which is the classical barrier to capture without light. Any error in HSE06's gap passes into these energies. This capture is at the level (0/−1), 1.13 eV above the valence-band top and 3.66 eV below the conduction-band bottom. That isn't among the levels above, since the state at a charge of 0 misses being stable by 0.01 eV where it comes nearest. In that state the hole traps itself. 63% of its orbital is on one O, with 20% on another O nearby. The first O's bond to P, of 1.52 Å, lengthens by 0.05 Å, its bond to Ti, of 2.06 Å, lengthens by 0.26 Å, and its bond to Rb, of 2.97 Å, lengthens by 0.08 Å.", "With the Fermi level at the valence-band top, the formation energy is 1.70 eV at a charge of 0. By these runs that charge is never stable.", "O₂ is taken as no richer than at 1000 K and 1 bar, and all else is at 0 K. With the Fermi level less than 1.95 eV below the conduction-band bottom its energy is below zero, so it would form until it had pushed the Fermi level back."], "on_the_method": {"known_error": "This sort of defect wasn't checked systematically, but donors' levels deeper than 0.1 eV were 0.4 eV from measured ones on average, and anion vacancies' 0.6 eV; formation energies were 0.5 eV off for Schottky and Frenkel pairs, nearly all in halides, and a like calculation of neutral oxygen vacancies was 0.8 eV off."}}, "run_times": {"this_property": ["Our DFT code, r²SCAN single point (64 atoms, 12 k-points): 22 s on 4 vCPUs (AMD EPYC).", "Our DFT code, HSE06 single point (64 atoms, 8 k-points): 4.4 min on 32 vCPUs (Intel Xeon).", "Our DFT code, r²SCAN single point with band energies (64 atoms, 45 k-points, bands at 4 k-points): 23 s on 16 vCPUs (AMD EPYC).", "Our DFT code, r²SCAN DFPT Γ-point phonons, permittivity and Born charges with their ground state (64 atoms, 12 k-points, further k-points of its own for the field's response): 13 min on 16 vCPUs (Intel Xeon).", "pydefect, finite-size charge corrections, 16 runs: 2 to 4 s each on 4 vCPUs, summing to 36 s.", "Its runs, timed or not, include those on the perfect crystal, and any on an element, but not those behind its hull of competing phases."]}}